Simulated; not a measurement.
{"formula": "C15H20BrNO3", "space_group": "P2_1", "property": "electric field gradients and quadrupole couplings", "method": {"name": "r²SCAN+rVV10", "program": "dft", "known_error": "In our tests on 74 crystals, 83 quadrupole couplings of various elements lay typically 10% from the measured ones, and within 25% four times in five, though small ones can be far off."}, "notes": ["The gradients are for atoms at rest. Vzz is the tensor's principal value of largest size. A coupling is the size of eQVzz/h, for the isotope's tabulated quadrupole moment Q (Stone, IAEA, INDC(NDS)-0833, 2021). A site's number counts its element's sites in the structure's order.", "Our tests had no ²H, and no ¹⁴N in a molecule. Where water or a CH₃, NH₃ or NH₄ group turns, a measured coupling is an average, and can be far smaller.", "The remaining notes are on the crystal's structure and ground state.", "In a crystal of molecules, the gap in r²SCAN+rVV10 was typically 35 to 45% narrower than by G₀W₀ in our tests."], "caution": "Some of these results are doubtful; see the notes after them.", "structure": {"cell": {"a": 7.784, "b": 7.075, "c": 12.96, "beta": 92.13}, "sites": [["C", "2a", 0.0267, 0, 0.1552], ["C", "2a", 0.0319, 0.9023, 0.0618], ["C", "2a", 0.035, 0.8858, 0.4615], ["C", "2a", 0.1399, 0.5228, 0.7922], ["C", "2a", 0.1367, 0.5, 0.2281], ["C", "2a", 0.1785, 0.1715, 0.3062], ["C", "2a", 0.177, 0.0773, 0.2008], ["C", "2a", 0.1844, 0.8862, 0.0101], ["C", "2a", 0.2216, 0.9286, 0.4489], ["C", "2a", 0.2452, 0.3752, 0.3005], ["C", "2a", 0.2831, 0.0539, 0.3822], ["C", "2a", 0.3308, 0.0582, 0.1498], ["C", "2a", 0.3314, 0.9664, 0.0554], ["C", "2a", 0.3411, 0.8132, 0.517], ["C", "2a", 0.4492, 0.1994, 0.7213], ["H", "2a", 0.0522, 0.484, 0.5785], ["H", "2a", 0.004, 0.7432, 0.4333], ["H", "2a", 0.007, 0.8878, 0.5435], ["H", "2a", 0.0848, 0.3387, 0.9709], ["H", "2a", 0.0467, 0.1778, 0.3314], ["H", "2a", 0.0972, 0.8929, 0.76], ["H", "2a", 0.1388, 0.2328, 0.7604], ["H", "2a", 0.1414, 0.4484, 0.1484], ["H", "2a", 0.1865, 0.6444, 0.2291], ["H", "2a", 0.1894, 0.8133, 0.9368], ["H", "2a", 0.2486, 0.4357, 0.3783], ["H", "2a", 0.3101, 0.8266, 0.5984], ["H", "2a", 0.3266, 0.662, 0.4997], ["H", "2a", 0.3777, 0.3742, 0.2747], ["H", "2a", 0.3751, 0.072, 0.702], ["H", "2a", 0.4218, 0.0689, 0.3782], ["H", "2a", 0.4501, 0.1127, 0.184], ["H", "2a", 0.4941, 0.1949, 0.8021], ["H", "2a", 0.4755, 0.8512, 0.5079], ["H", "2a", 0.443, 0.7119, 0.3291], ["O", "2a", 0.038, 0.0122, 0.7423], ["O", "2a", 0.2076, 0.679, 0.7767], ["O", "2a", 0.348, 0.3646, 0.7013], ["N", "2a", 0.2064, 0.3589, 0.763], ["Br", "2a", 0.4581, 0.4501, 0.0136]], "relaxed_in": "r²SCAN+rVV10", "starting_structure": "a measured one from the Crystallography Open Database"}, "values": {"sites": {"C1": {"Vzz_1e21_V_per_m2": 1.75, "asymmetry": 0.75}, "C2": {"Vzz_1e21_V_per_m2": 2.85, "asymmetry": 0.09}, "C3": {"Vzz_1e21_V_per_m2": 0.5, "asymmetry": 0.5}, "C4": {"Vzz_1e21_V_per_m2": 2.96, "asymmetry": 0.53}, "C5": {"Vzz_1e21_V_per_m2": 3.85, "asymmetry": 0.18}, "C6": {"Vzz_1e21_V_per_m2": -0.98, "asymmetry": 0.8}, "C7": {"Vzz_1e21_V_per_m2": 2.93, "asymmetry": 0.11}, "C8": {"Vzz_1e21_V_per_m2": 2.68, "asymmetry": 0.29}, "C9": {"Vzz_1e21_V_per_m2": 2.76, "asymmetry": 0.57}, "C10": {"Vzz_1e21_V_per_m2": 0.49, "asymmetry": 0.83}, "C11": {"Vzz_1e21_V_per_m2": 1.72, "asymmetry": 0.92}, "C12": {"Vzz_1e21_V_per_m2": 2.53, "asymmetry": 0.24}, "C13": {"Vzz_1e21_V_per_m2": -3.62, "asymmetry": 0.55}, "C14": {"Vzz_1e21_V_per_m2": -0.43, "asymmetry": 0.98}, "C15": {"Vzz_1e21_V_per_m2": 4.55, "asymmetry": 0.07}, "H1": {"Vzz_1e21_V_per_m2": 2.85, "asymmetry": 0.03, "isotope": "2H", "quadrupole_coupling_size_MHz": 0.197, "highest_NQR_line_MHz": 0.149}, "H2": {"Vzz_1e21_V_per_m2": 2.74, "asymmetry": 0.02, "isotope": "2H", "quadrupole_coupling_size_MHz": 0.189, "highest_NQR_line_MHz": 0.143}, "H3": {"Vzz_1e21_V_per_m2": 2.76, "asymmetry": 0.03, "isotope": "2H", "quadrupole_coupling_size_MHz": 0.191, "highest_NQR_line_MHz": 0.145}, "H4": {"Vzz_1e21_V_per_m2": 2.84, "asymmetry": 0.06, "isotope": "2H", "quadrupole_coupling_size_MHz": 0.196, "highest_NQR_line_MHz": 0.15}, "H5": {"Vzz_1e21_V_per_m2": 2.71, "asymmetry": 0.02, "isotope": "2H", "quadrupole_coupling_size_MHz": 0.187, "highest_NQR_line_MHz": 0.141}, "H6": {"Vzz_1e21_V_per_m2": 3.2, "asymmetry": 0.17, "isotope": "2H", "quadrupole_coupling_size_MHz": 0.221, "highest_NQR_line_MHz": 0.175}, "H7": {"Vzz_1e21_V_per_m2": 2.52, "asymmetry": 0.29, "isotope": "2H", "quadrupole_coupling_size_MHz": 0.174, "highest_NQR_line_MHz": 0.143}, "H8": {"Vzz_1e21_V_per_m2": 2.65, "asymmetry": 0.07, "isotope": "2H", "quadrupole_coupling_size_MHz": 0.183, "highest_NQR_line_MHz": 0.141}, "H9": {"Vzz_1e21_V_per_m2": 2.69, "asymmetry": 0.08, "isotope": "2H", "quadrupole_coupling_size_MHz": 0.186, "highest_NQR_line_MHz": 0.143}, "H10": {"Vzz_1e21_V_per_m2": 2.76, "asymmetry": 0.07, "isotope": "2H", "quadrupole_coupling_size_MHz": 0.191, "highest_NQR_line_MHz": 0.146}, "H11": {"Vzz_1e21_V_per_m2": 2.74, "asymmetry": 0.02, "isotope": "2H", "quadrupole_coupling_size_MHz": 0.189, "highest_NQR_line_MHz": 0.143}, "H12": {"Vzz_1e21_V_per_m2": 2.74, "asymmetry": 0.03, "isotope": "2H", "quadrupole_coupling_size_MHz": 0.189, "highest_NQR_line_MHz": 0.143}, "H13": {"Vzz_1e21_V_per_m2": 2.76, "asymmetry": 0.03, "isotope": "2H", "quadrupole_coupling_size_MHz": 0.191, "highest_NQR_line_MHz": 0.144}, "H14": {"Vzz_1e21_V_per_m2": 2.71, "asymmetry": 0.03, "isotope": "2H", "quadrupole_coupling_size_MHz": 0.187, "highest_NQR_line_MHz": 0.142}, "H15": {"Vzz_1e21_V_per_m2": 2.69, "asymmetry": 0.1, "isotope": "2H", "quadrupole_coupling_size_MHz": 0.186, "highest_NQR_line_MHz": 0.144}, "H16": {"Vzz_1e21_V_per_m2": 2.79, "asymmetry": 0.09, "isotope": "2H", "quadrupole_coupling_size_MHz": 0.193, "highest_NQR_line_MHz": 0.149}, "H17": {"Vzz_1e21_V_per_m2": 2.76, "asymmetry": 0.08, "isotope": "2H", "quadrupole_coupling_size_MHz": 0.191, "highest_NQR_line_MHz": 0.147}, "H18": {"Vzz_1e21_V_per_m2": 2.67, "asymmetry": 0.09, "isotope": "2H", "quadrupole_coupling_size_MHz": 0.184, "highest_NQR_line_MHz": 0.143}, "H19": {"Vzz_1e21_V_per_m2": 2.8, "asymmetry": 0.03, "isotope": "2H", "quadrupole_coupling_size_MHz": 0.194, "highest_NQR_line_MHz": 0.147}, "H20": {"Vzz_1e21_V_per_m2": 2.78, "asymmetry": 0.1, "isotope": "2H", "quadrupole_coupling_size_MHz": 0.192, "highest_NQR_line_MHz": 0.149}, "O1": {"Vzz_1e21_V_per_m2": -16.0, "asymmetry": 0.93, "isotope": "17O", "quadrupole_coupling_size_MHz": 9.88, "highest_NQR_line_MHz": 2.64}, "O2": {"Vzz_1e21_V_per_m2": -13.9, "asymmetry": 0.54, "isotope": "17O", "quadrupole_coupling_size_MHz": 8.57, "highest_NQR_line_MHz": 2.45}, "O3": {"Vzz_1e21_V_per_m2": -24.3, "asymmetry": 0.94, "isotope": "17O", "quadrupole_coupling_size_MHz": 15.1, "highest_NQR_line_MHz": 4.02}, "N": {"Vzz_1e21_V_per_m2": 10.7, "asymmetry": 0.91, "isotope": "14N", "quadrupole_coupling_size_MHz": 5.3, "highest_NQR_line_MHz": 5.18}, "Br": {"Vzz_1e21_V_per_m2": 74.1, "asymmetry": 0.11, "Vzz_axis": "towards a neighbouring C", "isotope": "79Br", "quadrupole_coupling_size_MHz": 553, "highest_NQR_line_MHz": 277}}}, "ground_state": {"method": "r²SCAN+rVV10", "program": "dft", "energy_above_hull_meV_per_atom": 238, "magnetic_order": "none"}, "notes_on_the_results": {"notes": ["Among the atoms of Br, Vzz lies along 2 different directions.", "By Löwdin's projections, Br's p orbital along the axis of Vzz holds 1.21 electrons, and the two across it 1.94 each on average. These counts move charge from anions to cations, so they compare only between sites with like neighbours, and to about 0.03 electron. In our tests such counts followed large changes of a gradient, but not always those of about 10%.", "Where the asymmetry is near 1, Vzz's sign and axis say little.", "The remaining notes are on the crystal's structure and ground state.", "Its volume ends 8% smaller than in the measured structure from which it began. The calculation leaves out thermal and zero-point expansion."]}, "run_times": {"this_property": ["r²SCAN+rVV10 single point with electric field gradients (80 atoms, 60 k-points): 26 s on 16 vCPUs (Intel Xeon).", "r²SCAN+rVV10 single point (80 atoms, 60 k-points): 81 s on 16 vCPUs (Intel Xeon).", "Together these used 29 vCPU-minutes."]}}